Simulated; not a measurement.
{"formula": "La3Al2CrO9", "space_group": "P-3m1", "property": "electric field gradients and quadrupole couplings", "method": {"name": "r²SCAN+U (U = 1 eV on Cr)", "program": "dft", "known_error": "In our tests on 74 crystals, none a known magnet or with a U, 83 quadrupole couplings lay typically 10% from the measured ones, but small ones can be far off, and in four salts with nearly degenerate d orbitals Fe's Mössbauer splittings were mostly 1.6 to 3 times too large."}, "notes": ["The gradients are for atoms at rest. Vzz is the tensor's principal value of largest size. A coupling is the size of eQVzz/h, for the isotope's tabulated quadrupole moment Q (Stone, IAEA, INDC(NDS)-0833, 2021). A site's number counts its element's sites in the structure's order.", "The gradients are those of the magnetic state, whose order, uneven filling of the orbitals or slight distortion can give a site a gradient or an asymmetry that the structure's symmetry forbids. Where it makes a site's atoms differ, the largest is given. An NQR line leaves out the hyperfine field of that order, which would split it.", "The remaining notes are on the crystal's structure and ground state.", "In our tests on oxides, the gap in r²SCAN with a U missed measured ones by 0.5 eV on average, and was about as often too wide as too narrow.", "r²SCAN+U can choose the wrong magnetic order, or give one to a crystal that really has none."], "structure": {"cell": {"a": 5.396, "c": 6.615}, "sites": [["La", "1a", 0, 0, 0], ["La", "2d", "1/3", "2/3", 0.3344], ["Al", "2d", "1/3", "2/3", 0.8379], ["Cr", "1b", 0, 0, 0.5], ["O", "3e", 0.5, 0, 0], ["O", "6i", 0.1699, 0.8301, 0.6714]], "relaxed_in": "r²SCAN+U (U = 1 eV on Cr)", "starting_structure": "a calculated one from the Alexandria database"}, "values": {"sites": {"La1": {"Vzz_1e21_V_per_m2": 0.36, "asymmetry": 0.01, "isotope": "139La", "quadrupole_coupling_size_MHz": 1.79, "highest_NQR_line_MHz": 0.384}, "La2": {"Vzz_1e21_V_per_m2": -0.037, "asymmetry": 0.01, "isotope": "139La", "quadrupole_coupling_size_MHz": 0.186, "highest_NQR_line_MHz": 0.04}, "Al": {"Vzz_1e21_V_per_m2": 0.033, "asymmetry": 0.05, "Vzz_axis": "along c", "isotope": "27Al", "quadrupole_coupling_size_MHz": 0.118, "highest_NQR_line_MHz": 0.036}, "Cr": {"Vzz_1e21_V_per_m2": -0.091, "asymmetry": 0.27, "isotope": "53Cr", "quadrupole_coupling_size_MHz": 0.328, "highest_NQR_line_MHz": 0.166}, "O1": {"Vzz_1e21_V_per_m2": 1.75, "asymmetry": 0.03, "isotope": "17O", "quadrupole_coupling_size_MHz": 1.08, "highest_NQR_line_MHz": 0.325}, "O2": {"Vzz_1e21_V_per_m2": 2.67, "asymmetry": 0.02, "isotope": "17O", "quadrupole_coupling_size_MHz": 1.65, "highest_NQR_line_MHz": 0.495}}}, "ground_state": {"method": "r²SCAN+U", "program": "dft", "energy_above_hull_meV_per_atom": 16, "magnetic_order": "antiferromagnetic"}, "notes_on_the_results": {"notes": ["By Löwdin's projections, Al's p orbital along the axis of Vzz holds 0.47 electrons, and the two across it 0.47 each on average. These counts move charge from anions to cations, so they compare only between sites with like neighbours, and to about 0.03 electron. In our tests an imbalance of under 0.2 electron followed the gradient poorly."]}, "run_times": {"this_property": ["r²SCAN+U single point with electric field gradients (30 atoms, 144 k-points, spin-polarised): 23 s on 16 vCPUs (AMD EPYC).", "r²SCAN+U single point (30 atoms, 144 k-points, spin-polarised): 37 s on 16 vCPUs (AMD EPYC).", "Together these used 16 vCPU-minutes."]}}